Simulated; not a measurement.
{"formula": "Pb2ThF8", "space_group": "C2/m", "property": "refractive index and optical absorption", "method": {"name": "r²SCAN with spin–orbit coupling, by independent particles, with the shift that would give HSE06's gap without the coupling, and without excitons, local fields or phonons", "program": "dft", "known_error": "In our tests it missed 15 measured gaps of compounds of Tl, Pb or Bi by 0.4 eV on average, mostly too low, and eight refractive indices were 4% too high."}, "notes": ["Each transition is smeared by 0.1 eV, which limits how well an onset is placed.", "Local fields would lower the index and the absorption most for light polarised perpendicular to its layers. In our tests on four layered semiconductors, that index less the one within the layers was 0.2 to 0.6 too high, so a large birefringence may be half the real one, and a small one many times too small or of the wrong sign.", "In our tests on five halides of Tl or Pb, HSE06's gap with the coupling was 0.4 to 1.0 eV narrower than the measured one.", "The remaining notes are on the crystal's structure and ground state.", "Without spin–orbit coupling, the gap in r²SCAN+rVV10 of a halide of Tl or Pb is typically about 10% too narrow.", "With spin–orbit coupling a gap in r²SCAN+rVV10 is usually too narrow, so it needn't be nearer the real one than the gap without."], "caution": "The crystal's structure or ground state is in some doubt; see the notes after the results.", "values": {"refractive_index_at_long_wavelengths": 1.77, "electronic_permittivity": 3.15, "refractive_index_at_589_nm": 1.8, "refractive_index_at_589_nm_by_polarisation": {"nearly perpendicular to the bc plane": 1.79, "along b": 1.8, "at 4° from c": 1.81}, "birefringence_at_long_wavelengths": 0.026, "birefringence_at_589_nm": 0.027, "abbe_number": 44, "onset_of_direct_absorption_at_1_per_μm_eV": 6.22, "onset_above_band_gap_eV": 0.16, "onset_of_direct_absorption_at_10_per_μm_eV": 6.42, "direct_absorption_at_589_nm_per_μm": 0, "efficiency_of_an_ideal_solar_cell_0.5_μm_thick_by_direct_absorption_percent": 0.0}, "structure": {"cell": {"a": 14.52, "b": 4.099, "c": 5.787, "beta": 111.51}, "sites": [["Pb", "4i", 0.3162, 0, 0.3239], ["Th", "2a", 0, 0, 0], ["F", "4i", 0.0967, 0, 0.4104], ["F", "4i", 0.1501, 0, 0.9509], ["F", "4i", 0.2914, 0, 0.7032], ["F", "4i", 0.4823, 0, 0.1962]], "relaxed_in": "r²SCAN+rVV10", "starting_structure": "a calculated one from the Alexandria database"}, "ground_state": {"method": "r²SCAN+rVV10", "program": "dft", "energy_above_hull_meV_per_atom": 38, "magnetic_order": "none"}, "notes_on_the_results": {"notes": ["Every transition is moved up by 0.91 eV, which without the coupling would make the least direct gap 6.69 eV, as in HSE06. The coupling narrows r²SCAN's least direct gap by 0.47 eV, to 5.31 eV, which the shift makes 6.22 eV. It narrows r²SCAN's band gap by 0.47 eV, and the same change turns the 6.52 eV in HSE06 into 6.06 eV.", "Some polarisation reaches 1 per μm at 6.22 eV, and at 6.30 eV all of them do, a spread of 0.09 eV. The first polarisation lies at 31° from c and the last along b, 90° apart.", "Up to 13 eV, the mean ε₂, smoothed by 0.1 eV, has peaks of 5.3 at 6.8 eV, 4.1 at 8.3 eV and 4.2 at 9.8 eV.", "Without the coupling, by the same functional and shift, absorption would reach 1 per μm at 6.69 eV, which is 0.17 eV above its band gap of 6.52 eV; the spread between polarisations would be 0.10 eV; the index at 589 nm would be 1.78; the Abbe number would be 49.6; a film's efficiency would be 0.0%.", "The remaining notes are on the crystal's structure and ground state.", "The crystal lies 38 meV per atom above another structure of this formula, one from our own calculations in space group P-1."]}, "run_times": {"this_property": ["r²SCAN single point, 2 runs (11 atoms): 7 s (64 k-points) and 19 s (243 k-points) on 4 vCPUs (Intel Xeon).", "r²SCAN single point with band energies, 3 runs (11 atoms, 64 k-points): from 9 s (bands at 33 k-points) to 20 s (bands at 112 k-points) on 4 vCPUs (Intel Xeon), summing to 47 s.", "HSE06 single point with band energies (11 atoms, 36 k-points, bands at 8 k-points): 13 s on 16 vCPUs (Intel Xeon).", "r²SCAN+SOC single point with band energies (11 atoms, 64 k-points, with a search for the band edges over many further k-points): 6 s on 16 vCPUs (AMD EPYC).", "r²SCAN+SOC single point with independent-particle optics (11 atoms, 135 k-points, 3,645-point k-mesh for the optics, 194 bands): 16 min on 16 vCPUs (Intel Xeon).", "r²SCAN single point with independent-particle optics (11 atoms, 135 k-points, 3,645-point k-mesh for the optics, 97 bands): 2.4 min on 16 vCPUs (Intel Xeon).", "r²SCAN single point with independent-particle optics (11 atoms, 135 k-points, 97 bands, k·p interpolation between the k-points): 37 s on 4 vCPUs (Intel Xeon).", "Together these used 5.1 vCPU-hours."]}}